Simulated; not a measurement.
{"formula": "Tl3AgMn2Br9", "space_group": "P-3m1", "property": "band gap", "method": {"name": "HSE06, without phonons or spin–orbit coupling", "program": "dft", "known_error": "In our tests HSE06 and r²SCAN disagreed on which magnets are half-metals, as on Co₂MnSi and Co₂FeSi, and we have no test of one spin's gap against measurement."}, "notes": ["HSE06 exaggerates a metal's splitting of the spins, and can make a half-metal of one that really has no such gap, or no moments.", "The calculation keeps the crystal's symmetry, so it could miss a gap that needs orbitals or charges to order, or atoms to pair.", "The remaining notes are on the crystal's structure and ground state.", "r²SCAN+U+rVV10 can choose the wrong magnetic order, or give one to a crystal that really has none."], "caution": "The crystal's structure or ground state is in some doubt; see the notes after the results.", "structure": {"cell": {"a": 7.451, "c": 9.133}, "sites": [["Tl", "1a", 0, 0, 0], ["Tl", "2d", "1/3", "2/3", 0.3519], ["Ag", "1b", 0, 0, 0.5], ["Mn", "2d", "1/3", "2/3", 0.8343], ["Br", "3e", 0.5, 0, 0], ["Br", "6i", 0.1701, 0.8299, 0.6717]], "relaxed_in": "r²SCAN+U+rVV10 (U = 1.7 eV on Mn)", "starting_structure": "a calculated one from the Alexandria database"}, "values": {"band_gap_eV": 0.0, "gap_of_one_spin_eV": 4.46, "sizes_of_the_largest_moments_within_atomic_spheres_μB": {"Mn": 4.37, "Ag": 0.13}}, "ground_state": {"method": "r²SCAN+U+rVV10", "program": "dft", "energy_above_hull_meV_per_atom": 51, "band_gap_eV": 0.0, "band_gap_with_spin_orbit_eV": 0.0, "magnetic_order": "ferromagnetic"}, "notes_on_the_results": {"notes": ["It is a half-metal in HSE06: the minority spin has a gap of 4.46 eV, with the Fermi level about 1.0 eV above the gap's lower edge.", "In r²SCAN+U+rVV10 it is a half-metal too.", "The remaining notes are on the crystal's structure and ground state.", "The ground state's Fermi level lies about 0.6 eV below a gap of about 1.8 eV, with 1 hole between them for every 15 atoms.", "The crystal comes out as a metal with its U, which suits insulators: a U favours moments, and an order of charges or orbitals that would open a gap can be missed."]}, "run_times": {"this_property": ["HSE06 single point with band energies (15 atoms, 36 k-points, bands at 6 k-points, spin-polarised): 82 s on 16 vCPUs (Intel Xeon).", "HSE06 single point with band energies (15 atoms, 36 k-points, bands at 6 k-points, spin-polarised): 1.7 min on 32 vCPUs (Intel Xeon).", "PBEsol+U single point, 2 runs (15 atoms, 9 k-points, spin-polarised): 8 to 9 s each on 4 vCPUs (Intel Xeon).", "PBEsol+U search for the lowest filling of the orbitals (15 atoms, 9 k-points, spin-polarised, light settings): 8 s on 4 vCPUs (Intel Xeon).", "Together these used 79 vCPU-minutes."]}}